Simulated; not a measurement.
{"material": "amorphous Si₉₅H₅ at 2.335 g/cm³", "family": "covalent amorphous films", "design": {"base": "Si", "second": "H", "second_percent": 5, "third": null, "third_percent": 0, "fourth": null, "fourth_percent": 0, "packing": 101}, "nominal_atomic_percent": {"H": 5.0, "Si": 95.0}, "method": "One cell of this glass, which learned potentials quenched from the melt and DFT then relaxed. One cell's values scatter about the glass's. Springs hindered gas molecules from forming while it was hot, and where there is Si they also hinder any O from bonding to C or H. The density is an input. So fast a quench leaves far more dangling bonds than a real film has, and the composition may really crystallise or unmix. VASP then calculated the cells in r²SCAN+rVV10 at one k-point, without spin. A cell counts as relaxed if no force is over 0.15 eV/Å. A learned potential proposes how the ions follow a strain or a field, and directions in which it slides are pinned. That can leave one cell's modulus a fifth too high. The moduli are Voigt's averages, an upper bound. Neighbours are counted within 0.4 Å of the sum of their covalent radii but not across four-membered rings, and their means are over the atoms other than hydrogen. The mean bond length averages each kind of bond's median, and leaves out bonds to hydrogen. The formation energy is from the elements' crystals and molecules, whose runs had their own cutoff and k-meshes, with no correction. The electrons' responses are plain r²SCAN's. ε∞ and the Born charges are from our DFT code, by perturbation theory on a 6×6×6 mesh, and the ions' part of κ from its r²SCAN+rVV10 forces at one k-point, all with the cells as VASP had relaxed them. VASP's spectrum, of independent electrons on a 2×2×2 mesh, serves only to test each cell's gap and ε∞. No index is given.", "check_against_measurements": {"summary": "Against measurements on deposited films, at their measured densities, this method's mean error, and its root-mean-square error in a change, were: Young's modulus 15% high and 31% (9 cases, and 4 with no value); index 31% high and 76% (10 cases, and 7 with no value); dielectric constant κ 4% low and 23% (13 cases, and 1 with no value). Over amorphous materials of all sorts, they were 1% high and 2% for 50 bond lengths, and 1% high and 13% for 53 coordination numbers. The index did no better than predicting no change. No formation energy or thermal conductivity was compared. Those cases had ε∞, the Born charges and the forces from VASP, so κ with our DFT code's hasn't been compared with measurements.", "properties": {"Young's modulus": {"bar": "missed, with an error in a change of 31%, against a bar of 22% and 143% for predicting no change", "least_change_taken_as_resolved": "37%"}, "dielectric constant κ": {"bar": "missed, with an error in a change of 23%, against a bar of 15% and 40% for predicting no change", "least_change_taken_as_resolved": "27%"}, "mean bond length": {"bar": "missed, with an error in a change of 2.7% among films, against a bar of 2% and 22% for predicting no change", "least_change_taken_as_resolved": "4%"}, "mean coordination number": {"bar": "missed, with an error in a change of 13% (15% among films), against a bar of 10% and 69% for predicting no change", "least_change_taken_as_resolved": "17%"}}, "failed": {"refractive index": "an error in a change of 76%, against a bar of 3.5% and 18% for predicting no change"}}, "atoms_in_the_cell": {"H": 6, "Si": 100}, "density_g_per_cm3": 2.335, "youngs_modulus_gpa": 119.116, "mean_coordination": 4.01, "mean_bond_length_angstrom": 2.332, "formation_energy_ev_per_atom": 0.236, "pressure_gpa": 3.036, "static_dielectric_constant": 17.529, "bulk_modulus_gpa": 89.086, "shear_modulus_gpa": 46.633, "electronic_dielectric_constant": 16.784, "hse06_gap_between_levels_at_gamma_ev": 0.78, "failures": [], "structure_from_the_learned_potential": {"cubic_cell_side_angstrom": 12.603, "positions_angstrom": {"H": [[7.231, 2.139, 4.032], [6.637, 6.8, 9.475], [5.214, 6.129, 7.824], [8.747, 11.489, 6.141], [6.663, 4.232, 5.496], [7.283, 10.771, 3.362]], "Si": [[10.389, 0.48, 3.027], [11.665, 10.136, 5.597], [3.911, 3.129, 8.906], [7.658, 8.845, 12.135], [12.351, 9.715, 9.131], [3.691, 1.364, 3.009], [10.085, 0.054, 9.263], [5.576, 0.396, 2.083], [12.294, 0.19, 12.565], [7.203, 5.132, 12.316], [11.619, 4.305, 1.127], [8.417, 9.464, 8.836], [9.587, 4.079, 2.271], [7.273, 5.423, 8.757], [2.035, 11.47, 5.439], [5.858, 11.207, 3.526], [3.836, 6.533, 8.244], [12.578, 0.779, 2.286], [10.106, 1.801, 4.952], [8.769, 5.26, 10.513], [4.515, 2.987, 11.131], [12.176, 11.945, 8.527], [3.066, 1.025, 8.406], [12.574, 5.718, 10.391], [3.297, 9.949, 9.621], [11.942, 7.432, 3.368], [0.538, 3.767, 4.523], [1.347, 9.383, 10.743], [3.848, 6.683, 10.541], [1.244, 11.001, 12.456], [6.193, 7.644, 3.298], [10.092, 12.556, 11.588], [2.062, 6.835, 0.935], [6.419, 2.92, 6.167], [9.144, 1.86, 1.618], [12.597, 12.16, 6.263], [1.696, 7.103, 11.253], [9.846, 7.402, 4.193], [7.637, 12.27, 6.786], [3.912, 12.121, 9.881], [8.441, 1.837, 6.568], [3.747, 8.79, 7.698], [5.381, 5.552, 2.743], [5.72, 9.207, 6.584], [10.535, 6.855, 10.634], [2.747, 3.035, 1.69], [9.907, 5.773, 5.817], [5.94, 7.098, 5.534], [9.863, 3.261, 10.58], [12.258, 1.858, 5.768], [4.754, 8.775, 10.936], [9.722, 9.358, 1.327], [2.558, 7.382, 4.49], [9.994, 10.783, 3.13], [2.821, 1.935, 12.285], [10.327, 9.079, 10.042], [7.089, 2.041, 2.544], [9.882, 2.242, 8.483], [1.414, 10.385, 2.095], [6.82, 8.359, 10.015], [0.319, 4.905, 8.238], [3.679, 5.14, 1.233], [7.95, 11.691, 9.008], [8.025, 8.768, 6.738], [9.499, 9.544, 5.081], [4.207, 5.691, 4.774], [5.625, 9.62, 0.333], [4.881, 9.316, 2.496], [12.016, 6.449, 6.751], [0.821, 1.217, 9.094], [2.709, 8.514, 2.438], [0.723, 1.894, 11.317], [12.137, 9.752, 3.315], [4.308, 2.072, 5.213], [8.325, 7.824, 2.569], [0.105, 8.671, 7.076], [11.955, 3.76, 11.49], [1.914, 12.345, 3.234], [9.47, 10.334, 11.852], [12.424, 6.416, 1.421], [7.873, 6.421, 6.732], [5.479, 11.898, 0.014], [2.582, 4.658, 7.729], [10.713, 7.421, 0.28], [2.864, 3.901, 5.515], [3.218, 12.277, 12.101], [3.742, 0.138, 6.363], [10.526, 4.011, 4.407], [0.6, 6.145, 4.789], [2.192, 9.132, 6.041], [6.199, 3.35, 8.495], [0.528, 3.037, 2.342], [8.674, 1.808, 11.918], [6.611, 2.047, 10.569], [5.641, 11.443, 5.851], [8.442, 6.892, 0.543], [12.09, 2.734, 7.9], [4.899, 5.126, 11.855], [6.177, 12.402, 10.392], [7.21, 4.268, 1.899]]}}, "structure_relaxed_by_dft": {"cubic_cell_side_angstrom": 12.603, "positions_angstrom": {"H": [[7.269, 2.101, 4.045], [6.585, 6.81, 9.478], [5.217, 6.097, 7.789], [8.732, 11.475, 6.177], [6.667, 4.275, 5.518], [7.285, 10.762, 3.379]], "Si": [[10.405, 0.479, 3.043], [11.682, 10.116, 5.648], [3.876, 3.152, 8.924], [7.673, 8.756, 12.113], [12.366, 9.703, 9.141], [3.708, 1.404, 3.022], [10.068, 0.034, 9.253], [5.575, 0.401, 2.073], [12.268, 0.179, 12.577], [7.181, 5.1, 12.291], [11.597, 4.34, 1.128], [8.433, 9.444, 8.829], [9.582, 4.096, 2.297], [7.289, 5.476, 8.728], [2.042, 11.47, 5.458], [5.856, 11.217, 3.52], [3.851, 6.546, 8.213], [12.59, 0.791, 2.303], [10.12, 1.769, 4.979], [8.771, 5.271, 10.501], [4.479, 2.98, 11.147], [12.174, 11.926, 8.548], [3.059, 1.028, 8.4], [12.578, 5.703, 10.373], [3.278, 9.97, 9.624], [11.962, 7.463, 3.364], [0.477, 3.798, 4.501], [1.34, 9.378, 10.761], [3.847, 6.686, 10.511], [1.228, 10.992, 12.473], [6.206, 7.645, 3.277], [10.056, 12.533, 11.582], [2.064, 6.847, 0.914], [6.439, 2.947, 6.173], [9.175, 1.868, 1.632], [12.602, 12.142, 6.289], [1.692, 7.101, 11.233], [9.849, 7.4, 4.179], [7.611, 12.272, 6.789], [3.905, 12.147, 9.894], [8.444, 1.828, 6.564], [3.776, 8.814, 7.706], [5.378, 5.555, 2.72], [5.727, 9.217, 6.543], [10.545, 6.848, 10.627], [2.725, 3.06, 1.706], [9.903, 5.771, 5.818], [5.894, 7.085, 5.507], [9.859, 3.256, 10.565], [12.294, 1.805, 5.745], [4.729, 8.795, 10.941], [9.739, 9.395, 1.335], [2.559, 7.384, 4.477], [10.081, 10.772, 3.141], [2.803, 1.911, 12.32], [10.343, 9.064, 10.04], [7.111, 2.014, 2.552], [9.892, 2.228, 8.475], [1.458, 10.417, 2.12], [6.794, 8.365, 10.004], [0.311, 4.888, 8.223], [3.668, 5.155, 1.222], [7.914, 11.67, 9.007], [8.027, 8.801, 6.722], [9.527, 9.541, 5.086], [4.197, 5.661, 4.741], [5.664, 9.597, 0.33], [4.88, 9.317, 2.488], [12.021, 6.438, 6.742], [0.805, 1.21, 9.111], [2.711, 8.514, 2.42], [0.706, 1.892, 11.335], [12.213, 9.775, 3.389], [4.346, 2.097, 5.232], [8.336, 7.858, 2.548], [0.139, 8.644, 7.102], [11.95, 3.766, 11.495], [1.926, 12.383, 3.265], [9.445, 10.29, 11.84], [12.427, 6.447, 1.408], [7.858, 6.462, 6.688], [5.487, 11.882, 0.014], [2.577, 4.672, 7.707], [10.699, 7.426, 0.279], [2.836, 3.886, 5.497], [3.214, 12.248, 12.126], [3.746, 0.158, 6.36], [10.524, 3.984, 4.432], [0.615, 6.15, 4.764], [2.221, 9.131, 6.031], [6.17, 3.384, 8.519], [0.498, 3.052, 2.333], [8.667, 1.818, 11.932], [6.589, 2.078, 10.593], [5.625, 11.461, 5.842], [8.462, 6.818, 0.574], [12.096, 2.71, 7.875], [4.881, 5.137, 11.839], [6.175, 12.425, 10.397], [7.193, 4.243, 1.88]]}}, "run_times": ["melt and quenches on learned NEPs in LAMMPS, and an anneal on PET-MAD-S 1.6, 6 runs (101 to 106 atoms): 2,542 to 4,258 s each on 4 vCPUs (AMD EPYC, Intel Xeon).", "r²SCAN response to a field in our DFT code (106 atoms): 128 s on one H100.", "r²SCAN+rVV10 force constants in our DFT code, along moves proposed by the learned potential PET-MAD-S 1.6 (106 atoms): 170 s on 8 vCPUs (AMD EPYC)."]}